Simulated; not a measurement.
{"formula": "V2CSb", "space_group": "P6_3/mmc", "property": "magnetic ordering temperature, exchange couplings and magnons", "method": {"name": "r²SCAN linear response, with a classical Monte Carlo", "program": "The DFT code and UppASD 6.0.2"}, "notes": ["The spins are turned slightly, with all the electrons free to relax, and the energy is mapped on E = −Σ J e·e over pairs of unit vectors, so a positive J favours parallel spins.", "The Curie–Weiss temperature is much rougher than an ordering temperature, and can have the wrong sign where couplings compete.", "A coupling's neighbours are the number of such pairs that an atom of its first site has, on average.", "The values leave out spin–orbit coupling.", "The remaining notes are on the crystal's structure and ground state.", "r²SCAN can give a metal moments that are too large, or that the real one lacks, and can choose the wrong order."], "caution": "Some of these results are doubtful; see the notes after them.", "structure": {"cell": {"a": 3.166, "c": 12.564}, "sites": [["V", "4f", "1/3", "2/3", 0.5775], ["C", "2a", 0, 0, 0], ["Sb", "2c", "1/3", "2/3", 0.25]], "relaxed_in": "r²SCAN", "starting_structure": "a calculated one from the Open Quantum Materials Database"}, "values": {"neel_temperature_K": 283, "mean_field_temperature_K": 370, "curie_weiss_temperature_K": -129, "model_keeps_the_order": true, "magnon_bandwidth_meV": 335, "fastest_magnon_speed_km_per_s": 71, "mean_spins_with_what_they_induce_μB": {"V": 0.8}, "chief_couplings": [{"pair": "V–V", "distance_Å": 2.67, "neighbours": 3, "spins": "opposed", "J_meV": -12.5}, {"pair": "V–V", "distance_Å": 3.17, "neighbours": 6, "spins": "parallel", "J_meV": -0.24}, {"pair": "V–V", "distance_Å": 4.14, "neighbours": 3, "spins": "opposed", "J_meV": -7.5}, {"pair": "V–V", "distance_Å": 4.33, "neighbours": 1, "spins": "parallel", "J_meV": 31.2}, {"pair": "V–V", "distance_Å": 5.21, "neighbours": 6, "spins": "opposed", "J_meV": -0.9}, {"pair": "V–V", "distance_Å": 6.33, "neighbours": 6, "spins": "parallel", "J_meV": 0.9}, {"pair": "V–V", "distance_Å": 6.54, "neighbours": 6, "spins": "opposed", "J_meV": 1.2}]}, "ground_state": {"method": "r²SCAN", "program": "dft", "energy_above_hull_meV_per_atom": 124, "magnetic_order": "antiferromagnetic"}, "notes_on_the_results": {"notes": ["The state that began with all its spins parallel has moments of quite other sizes, and lies 24 meV per spin above this order in r²SCAN, which is far less than in the model. So its spins don't follow the model, and none of these values can be relied on.", "In this calculation it is a metal.", "All of one atom's couplings add up to: V +95.5 meV. In such a sum each counts as positive where it favours this order. The model fades them out between 12 and 24 Å, and each sum is of the faded ones, though the chief couplings are given whole. In the model, parallel spins lie 64 meV per spin above this order, with the structure held.", "In the model this order is stable against every small turn, so no spiral, canting or other order lies lower.", "Moments this small change their size as they turn, which the model leaves out, so the temperatures may be wrong by a factor of two or more.", "The magnons are from linear spin-wave theory without anisotropy. The higher magnons would be broadened by the electrons' spin flips. The model holds these small moments at a fixed size, so its magnons may be far off.", "The response is on a k-mesh of 1,024 points, with a smearing of 0.1 eV.", "A metal's distant couplings converge slowly. In our test on 142 metals of up to 16 atoms, by the force theorem, a k-mesh 1.5 times as fine, with the couplings faded out by 36 Å, changed the mean-field temperature by a median 1%. It changed those stiffnesses and magnon speeds that we would give as values by a median 3%, and one in ten by over 14%, and it reversed the order's stability against small turns in 9 of the metals."]}, "run_times": {"this_property": ["r²SCAN single point (8 atoms, 243 k-points, spin-polarised, light settings): 9 s on 4 vCPUs (Intel Xeon).", "r²SCAN single point with exchange couplings (8 atoms, 1,024 k-points, spin-polarised): 8.8 min on 8 vCPUs (Intel Xeon).", "UppASD, classical Heisenberg Monte Carlo temperature scan with the model's ground state and spin waves (4 spins and 4,248 couplings per cell, supercells of some thousands of spins): 10 min on 4 vCPUs (AMD EPYC).", "Together these used 1.9 vCPU-hours."]}}